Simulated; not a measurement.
{"formula": "RuSe2", "space_group": "Pa-3", "property": "the gap, split-off energies, and Rashba and valley splittings of an insulator", "method": {"name": "a study of the band edges with spin–orbit coupling, starting from the crystal as relaxed in r²SCAN", "program": "dft", "settings": {"functional": "r2SCAN"}, "run_in": "r²SCAN with spin–orbit coupling", "as_run": ["The DFT code calculated the crystal again in r²SCAN with spin–orbit coupling, self-consistently and with no atom moved."], "in_general": "The DFT code finds the band edges self-consistently with spin–orbit coupling, on the ground state's structure. A Rashba or other linear coefficient is half the slope at which the spins' branches part, from where time reversal joins them. In r²SCAN, split-off energies lie typically 5% under the measurements in Carrier and Wei (arXiv:cond-mat/0403409). One giant Rashba splitting matches Sakano's photoemission (arXiv:1205.3005). The gaps are too narrow. The DFT code gives the levels and spins. Our own scripts take their differences and slopes, and take the crystal field out of a split-off energy by Hopfield's model."}, "notes": ["The DFT code calculated the crystal again in r²SCAN with spin–orbit coupling, self-consistently and with no atom moved.", "The crystal has an inversion, which with time reversal keeps every level twofold, so no band's spins are split."], "values": {"band_gap_with_spin–orbit_coupling_in_r²SCAN_in_eV": 0.49, "split-off_energy_of_the_valence_edge_in_r²SCAN_in_eV": null, "spin_splitting_at_the_valence_edge_in_r²SCAN_in_meV": 0, "linear_coefficient_of_the_valence_edge's_spin_splitting_in_r²SCAN_in_eV_Å": 0, "share_of_Rashba's_pattern_in_the_valence_edge's_spins_in_r²SCAN_in_%": 0, "share_of_the_valence_edge's_spins_on_one_axis_in_r²SCAN_in_%": null, "overall_share_of_the_valence_edge's_spins_on_one_axis_in_r²SCAN_in_%": null, "split-off_energy_of_the_conduction_edge_in_r²SCAN_in_eV": null, "spin_splitting_at_the_conduction_edge_in_r²SCAN_in_meV": 0, "linear_coefficient_of_the_conduction_edge's_spin_splitting_in_r²SCAN_in_eV_Å": 0, "share_of_Rashba's_pattern_in_the_conduction_edge's_spins_in_r²SCAN_in_%": 0, "share_of_the_conduction_edge's_spins_on_one_axis_in_r²SCAN_in_%": null, "overall_share_of_the_conduction_edge's_spins_on_one_axis_in_r²SCAN_in_%": null, "valley_splitting_of_the_valence_edge_in_r²SCAN_in_meV": 0}, "structure": {"cell": {"a": 5.971}, "sites": [["Ru", "4a", 0, 0, 0], ["Se", "8c", 0.3803, 0.3803, 0.3803]], "relaxed_in": "r²SCAN", "starting_structure": "a measured one from the Crystallography Open Database"}, "notes_on_the_results": {"notes": ["Band gap with the coupling: 0.49 eV, indirect, from a point near k = (0.42, 0, 0) to Γ, against 0.50 eV without it. Here k is in the reciprocal axes of the conventional cell.", "Without the coupling, neither edge is a threefold level that lies clear of the other bands, so no split-off energy is given."]}, "run_times": {"this_calculation": ["r²SCAN+SOC single point with band energies (12 atoms, 5×5×5 k-mesh, with a search for the band edges over many further k-points): 22 s on 16 vCPUs (Intel Xeon)."]}}